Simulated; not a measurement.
{"formula": "Mg3Pd2Ag2", "space_group": "C2/m", "property": "Bader charges", "method": {"name": "r²SCAN, with Bader's analysis of the density", "program": "our DFT code", "known_error": "In our tests on over 100 crystals, our DFT code's and VASP's mean charges of an element differed by 0.01 e in the median, and by about 0.3 e at most, in perchlorates, where our DFT code's match a calculation with all the electrons."}, "notes": ["A Bader charge is not an oxidation state: in a salt it's usually smaller, and in an alloy it also counts how the atoms share the space.", "Our own script averages the atoms' charges, and gives any maximum of the density on a bond between two like atoms of a non-metal or metalloid to those atoms.", "Electrons between the atoms, as in an electride, count as an atom's unless the density has a maximum there."], "structure": {"cell": {"a": 7.96, "b": 4.394, "c": 7.035, "beta": 108.95}, "sites": [["Mg", "2a", 0, 0, 0], ["Mg", "4i", 0.4178, 0, 0.2656], ["Pd", "4i", 0.2887, 0, 0.8593], ["Ag", "4i", 0.1409, 0, 0.4241]], "relaxed_in": "r²SCAN", "starting_structure": "a calculated one from the Alexandria database"}, "values": {"mean_charges_e": {"Mg": 1.57, "Pd": -1.57, "Ag": -0.78}, "mean_basin_volumes_Å3": {"Mg": 5.9, "Pd": 26.2, "Ag": 23.1}}, "ground_state": {"method": "r²SCAN", "program": "our DFT code", "energy_above_hull_meV_per_atom": 35, "magnetic_order": "none"}, "run_times": {"this_property": ["Our DFT code, r²SCAN single point with Bader charges (7 atoms, 847 k-points): 11 s on 16 vCPUs (AMD EPYC)."]}}